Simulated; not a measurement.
{"material": "amorphous Si₆₄Ti₂₅Al₁₁ oxide", "family": "silicate glasses and oxynitrides", "design": {"base": "Si", "second": "Ti", "second_percent": 25, "third": "Al", "third_percent": 11, "fourth": null, "fourth_percent": 0, "nitrogen": 0}, "nominal_atomic_percent": {"Al": 3.74, "O": 66.04, "Si": 21.73, "Ti": 8.49}, "method": "One cell of this glass, which learned potentials quenched from the melt and DFT then relaxed. One cell's values scatter about the glass's. Springs kept the hot anions from pairing. So fast a quench leaves more disorder than a real glass has, and the composition may really crystallise or unmix. VASP then calculated the cells in r²SCAN+rVV10 at one k-point, without spin. A cell counts as relaxed if no force is over 0.15 eV/Å. A learned potential proposes how the ions follow a strain or a field, and directions in which it slides are pinned. That can leave one cell's modulus a fifth too high. The moduli are Voigt's averages, an upper bound. Neighbours are counted within 1.32 times the cation's usual distance to its three nearest anions, and their means are over the cations. The mean bond length averages each kind of bond's median. The formation energy is from the elements' crystals and molecules, whose runs had their own cutoff and k-meshes, with no correction. The electrons' responses are plain r²SCAN's. The spectrum is of independent electrons on a finer mesh, with the empty bands raised by HSE06's shift. Tauc's line is fitted where α is 30,000 to 200,000 per cm, and no gap is given where it ends well below the cells' lowest transitions. The index is at 633 nm, from ε∞ in a finite field, with that spectrum's dispersion.", "check_against_measurements": {"summary": "Against measurements on dense films and bulk glasses of oxides and oxynitrides, this method's mean error, and its root-mean-square error in a change, were: density 1% low and 5% (45 cases); Young's modulus 18% low and 21% (29 cases); index 1% high and 3% (34 cases); dielectric constant κ 3% low and 37% (76 cases); Tauc gap 13% low and 23% (31 cases, and 1 with no value). Over amorphous materials of all sorts, they were 1% high and 2% for 50 bond lengths, and 1% high and 13% for 53 coordination numbers. No formation energy or thermal conductivity was compared.", "properties": {"density": {"bar": "met", "least_change_taken_as_resolved": "12%"}, "Young's modulus": {"bar": "missed, with an error in a change of 21% (23% among films), against a bar of 11% and 64% for predicting no change", "least_change_taken_as_resolved": "26%"}, "refractive index": {"bar": "missed, with an error in a change of 4.1% among films, against a bar of 3.5% and 19% for predicting no change", "least_change_taken_as_resolved": "7%"}, "dielectric constant κ": {"bar": "missed, with an error in a change of 37% (45% among films), against a bar of 15% and 90% for predicting no change", "least_change_taken_as_resolved": "45%"}, "Tauc gap": {"bar": "missed, with an error in a change of 23%, against a bar of 9% and 39% for predicting no change", "least_change_taken_as_resolved": "26%"}, "mean bond length": {"bar": "missed, with an error in a change of 2.7% among films, against a bar of 2% and 22% for predicting no change", "least_change_taken_as_resolved": "4%"}, "mean coordination number": {"bar": "missed, with an error in a change of 13% (15% among films), against a bar of 10% and 69% for predicting no change", "least_change_taken_as_resolved": "17%"}}}, "atoms_in_the_cell": {"Al": 4, "O": 68, "Si": 22, "Ti": 9}, "density_g_per_cm3": 2.338, "youngs_modulus_gpa": 55.668, "mean_coordination": 4.057, "mean_bond_length_angstrom": 1.684, "formation_energy_ev_per_atom": -3.045, "static_dielectric_constant": 5.155, "refractive_index": 1.588, "tauc_gap_ev": 5.097, "bulk_modulus_gpa": 28.386, "shear_modulus_gpa": 23.726, "electronic_dielectric_constant": 2.464, "hse06_gap_between_levels_at_gamma_ev": 4.614, "failures": [], "structure_from_the_learned_potential": {"cubic_cell_side_angstrom": 11.721, "positions_angstrom": {"Al": [[1.945, 11.445, 4.184], [0.616, 4.395, 10.167], [2.191, 11.59, 1.112], [5.183, 3.236, 7.677]], "O": [[9.342, 0.174, 6.631], [3.07, 3.008, 0.459], [1.274, 4.142, 2.048], [9.101, 7.341, 3.054], [2.892, 0.925, 4.969], [7.06, 5.231, 1.101], [4.536, 10.178, 9.055], [1.54, 10.631, 9.785], [11.683, 7.556, 8.22], [7.116, 11.118, 5.322], [9.847, 9.255, 1.018], [5.235, 4.392, 11.169], [9.539, 7.662, 9.615], [3.89, 5.742, 4.396], [4.416, 9.379, 1.338], [2.355, 10.006, 5.041], [0.28, 11.659, 3.874], [11.425, 5.844, 10.258], [9.077, 6.608, 0.307], [9.48, 4.057, 0.899], [4.715, 2.052, 6.563], [2.697, 9.203, 7.459], [0.102, 0.958, 8.13], [5.076, 10.193, 3.817], [0.18, 8.42, 10.682], [4.649, 4.936, 2.023], [7.053, 9.164, 8.663], [5.563, 3.663, 4.199], [2.843, 10.902, 2.663], [10.861, 10.848, 10.91], [6.014, 9.118, 11.059], [6.58, 11.445, 9.925], [9.02, 0.653, 9.37], [3.406, 8.152, 3.324], [2.126, 2.308, 7.065], [7.796, 1.849, 5.324], [8.296, 3.761, 3.34], [6.731, 8.335, 1.851], [4.884, 2.776, 9.342], [2.365, 7.429, 5.647], [6.871, 8.583, 4.826], [9.326, 0.045, 4.021], [6.387, 6.07, 3.672], [2.419, 4.664, 10.034], [10.652, 2.102, 3.09], [6.992, 3.584, 8.247], [0.503, 3.262, 11.493], [1.448, 1.393, 1.52], [1.232, 10.233, 0.613], [0.364, 3.501, 8.702], [10.714, 10.038, 8.214], [10.473, 11.687, 1.689], [2.283, 1.766, 9.564], [8.454, 11.383, 0.043], [7.954, 4.661, 10.507], [7.421, 6.334, 8.068], [7.32, 1.972, 10.887], [5.113, 9.884, 6.431], [3.344, 0.068, 11.452], [10.936, 4.94, 3.374], [5.108, 6.914, 0.352], [7.732, 4.724, 5.992], [0.256, 8.992, 6.132], [9.439, 8.219, 6.923], [5.294, 4.892, 7.131], [1.52, 6.3, 3.499], [3.383, 0.024, 7.52], [11.636, 6.612, 1.551]], "Si": [[2.808, 6.909, 4.196], [9.897, 10.791, 0.51], [10.954, 8.695, 7.327], [10.672, 0.485, 3.2], [1.145, 2.18, 8.353], [6.892, 5.023, 7.327], [0.529, 9.977, 10.931], [1.874, 8.898, 6.069], [0.52, 5.484, 2.57], [8.456, 5.122, 0.26], [8.415, 0.354, 5.314], [5.497, 5.389, 0.735], [5.094, 5.076, 3.581], [1.5, 2.918, 0.979], [6.082, 9.937, 9.687], [3.958, 10.195, 7.484], [3.279, 1.358, 6.432], [6.051, 9.951, 5.091], [11.163, 7.31, 9.744], [3.898, 9.623, 2.861], [7.89, 0.493, 10.498], [5.571, 8.428, 0.722]], "Ti": [[6.666, 3.443, 10.124], [2.942, 11.714, 9.773], [7.329, 7.559, 3.384], [3.51, 3.435, 10.524], [9.923, 3.657, 2.629], [7.29, 3.466, 4.744], [8.325, 7.874, 8.322], [10.047, 7.52, 1.509], [10.256, 0.058, 8.17]]}}, "structure_relaxed_by_dft": {"cubic_cell_side_angstrom": 11.682, "positions_angstrom": {"Al": [[1.93, 11.37, 4.112], [0.609, 4.374, 10.012], [2.157, 11.515, 1.058], [5.185, 3.152, 7.678]], "O": [[9.32, 0.12, 6.621], [2.949, 3.077, 0.496], [0.816, 4.004, 1.884], [9.179, 7.416, 3.105], [2.921, 0.866, 4.879], [7.104, 5.172, 1.175], [4.452, 10.069, 8.983], [1.49, 10.576, 9.706], [11.59, 7.499, 8.187], [7.037, 11.18, 5.338], [9.84, 9.314, 1.06], [5.225, 4.365, 11.23], [9.439, 7.606, 9.594], [4.086, 5.874, 4.54], [4.457, 9.366, 1.292], [2.297, 9.94, 4.993], [0.268, 11.545, 3.775], [11.363, 5.801, 10.233], [9.092, 6.61, 0.375], [9.587, 4.094, 0.995], [4.672, 1.94, 6.615], [2.656, 9.005, 7.34], [0.026, 0.953, 8.159], [5.076, 10.215, 3.776], [0.091, 8.396, 10.643], [4.712, 4.934, 2.151], [7.015, 9.209, 8.57], [5.699, 3.703, 4.3], [2.833, 10.851, 2.6], [10.794, 10.872, 10.859], [6.009, 9.015, 10.956], [6.414, 11.42, 9.916], [8.859, 0.636, 9.325], [3.46, 8.146, 3.292], [2.036, 2.196, 6.932], [7.891, 1.909, 5.353], [8.485, 3.91, 3.407], [6.785, 8.335, 1.831], [4.856, 2.791, 9.36], [2.084, 7.331, 5.402], [6.9, 8.638, 4.811], [9.276, 0.019, 4.011], [6.534, 6.09, 3.695], [2.414, 4.673, 9.959], [10.671, 2.123, 3.275], [6.983, 3.544, 8.28], [0.472, 3.119, 11.215], [1.349, 1.331, 1.415], [1.193, 10.161, 0.588], [0.396, 3.55, 8.508], [10.593, 9.956, 8.239], [10.339, 0.138, 1.644], [2.26, 1.748, 9.452], [8.343, 11.303, 0.028], [7.983, 4.614, 10.557], [7.265, 6.315, 8.171], [7.22, 1.954, 10.932], [5.055, 9.819, 6.374], [3.303, 0.067, 11.367], [11.033, 5.096, 3.539], [5.14, 6.867, 0.417], [7.809, 4.772, 6.088], [0.162, 8.98, 6.107], [9.334, 8.132, 6.897], [5.282, 4.798, 7.099], [1.938, 5.989, 3.152], [3.262, 11.6, 7.442], [11.673, 6.707, 1.604]], "Si": [[2.889, 6.854, 4.097], [9.825, 10.829, 0.505], [10.838, 8.64, 7.308], [10.612, 0.505, 3.196], [1.107, 2.162, 8.26], [6.866, 4.991, 7.368], [0.475, 9.948, 10.864], [1.766, 8.806, 5.964], [0.565, 5.493, 2.529], [8.51, 5.1, 0.342], [8.395, 0.373, 5.317], [5.537, 5.354, 0.833], [5.222, 5.118, 3.691], [1.346, 2.839, 0.842], [6.001, 9.892, 9.616], [3.869, 10.06, 7.41], [3.239, 1.27, 6.371], [6.025, 9.972, 5.069], [11.063, 7.262, 9.713], [3.928, 9.616, 2.806], [7.751, 0.478, 10.476], [5.611, 8.395, 0.706]], "Ti": [[6.655, 3.449, 10.156], [2.893, 11.666, 9.687], [7.404, 7.621, 3.388], [3.502, 3.482, 10.534], [10.128, 3.735, 2.723], [7.455, 3.546, 4.781], [8.225, 7.841, 8.307], [10.063, 7.58, 1.535], [10.158, 0.029, 8.198]]}}, "run_times": ["melt and quench on the learned potential PET-MAD-S 1.6 (with VASP's single points, to correct its pressure), 6 runs (100 to 103 atoms): 3,034 to 3,644 s each on 4 vCPUs (Intel Xeon).", "r²SCAN+rVV10 relaxation in VASP, 6 runs (100 to 103 atoms): 368 to 3,049 s each on 16 vCPUs (AMD EPYC).", "r²SCAN response to a field in VASP, 4 runs (100 to 103 atoms): 1,483 to 2,791 s each on 16 vCPUs (AMD EPYC).", "r²SCAN response to a field in VASP (again, by damped steps, as the Born charges had missed their sum rule), 3 runs (100 to 103 atoms): 1,230 to 3,230 s each on 16 vCPUs (AMD EPYC, Intel Xeon).", "r²SCAN+rVV10 force constants in VASP, 4 runs (100 to 103 atoms): 491 to 1,132 s each on 16 vCPUs (AMD EPYC, Intel Xeon).", "r²SCAN+rVV10 elastic constants in VASP, 6 runs (100 to 103 atoms): 1,077 to 2,987 s each on 16 vCPUs (AMD EPYC, Intel Xeon).", "HSE06 levels in VASP, 4 runs (100 to 103 atoms): 187 to 316 s each on 16 vCPUs (AMD EPYC).", "r²SCAN optical spectrum in VASP, 4 runs (100 to 103 atoms): 395 to 961 s each on 16 vCPUs (AMD EPYC, Intel Xeon)."]}